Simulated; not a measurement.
{"formula": "Na2MgHfO4", "space_group": "P2/m", "property": "relaxed structure and formation energy", "method": {"name": "r²SCAN", "program": "dft", "known_error": "On oxides and halides in our tests, it missed measured formation enthalpies by 0.07 eV per atom and volumes by 1% on average. Its competing phases and elements may have used any of our builds. Put on one zero, their energies agreed within 0.13 meV per atom in nine of ten, but about one magnetic run in fifty ended in another state."}, "notes": ["A learned potential took the relaxation's first steps, and DFT finished it. No distortion of lower symmetry was looked for, except any that an order of spins or orbitals brings, so the crystal may be unstable against one.", "The values with spin–orbit coupling rest on a further run, with no atom moved. All the others leave it out.", "The hull is built from a list of measured and predicted phases of these elements, in the same method. Most of those were relaxed by a learned potential and then loosely by DFT, which in a few left the potential's cell as it was.", "In our tests the cohesive energies of 22 transition metals missed by 0.4 eV per atom on average, and a compound carries its elements' errors in proportion.", "A label such as Na1 counts that element's sites, in the structure's order.", "The formation energy is relative to bcc Na, hcp Mg, hcp Hf and O₂ molecules.", "Our list of phases has no other structure of this formula, so none was compared.", "The gap in r²SCAN is typically 20 to 30% too narrow, by our tests."], "values": {"formation_energy_eV_per_atom": -2.84, "energy_above_hull_meV_per_atom": 39, "cohesive_energy_eV_per_atom": 5.54, "band_gap_eV": 4.59, "gap_is_direct": true, "least_direct_gap_eV": 4.59, "density_g_per_cm3": 5.65, "volume_Å3_per_atom": 11.49, "magnetic_order": "none", "formation_energy_with_spin_orbit_eV_per_atom": -2.839, "band_gap_with_spin_orbit_eV": 4.58, "least_direct_gap_with_spin_orbit_eV": 4.58, "dimensions_of_bonding": 3, "is_polar": false, "nearest_neighbours_Å": {"Hf–O": 2.07, "Mg–O": 2.14, "Na–O": 2.36}, "neighbours": {"Na1": "6 O (4 at 2.42 and 2 at 2.45 Å) [NaO₆ octahedron, angles 81 to 99°]", "Na2": "6 O (2 at 2.36 and 4 at 2.41 Å) [NaO₆ octahedron, angles 79 to 101°]", "Mg": "6 O (4 at 2.14 and 2 at 2.16 Å) [MgO₆ octahedron, angles 84 to 96°]", "Hf": "6 O (2 at 2.07 and 4 at 2.11 Å) [HfO₆ octahedron, angles 84 to 96°]", "O1": "1 Hf at 2.07 Å, 2 Mg at 2.14 Å and 3 Na (2 at 2.41 and 1 at 2.45 Å)", "O2": "2 Hf at 2.11 Å, 1 Mg at 2.16 Å and 3 Na (1 at 2.36 and 2 at 2.42 Å)"}, "shortest_distances_of_other_pairs_Å": {"Na–Na": 3.12, "Mg–Hf": 3.12, "Mg–Mg": 3.15, "Hf–Hf": 3.15, "Na–Mg": 3.24, "Na–Hf": 3.24}, "lowest_mixture_of_other_formulas": [{"formula": "Na2HfO3", "space_group": "C2/c", "share_of_atoms": 0.75, "formation_energy_eV_per_atom": -2.848, "structure_is_by_analogy": true}, {"formula": "MgO", "space_group": "Fm-3m", "share_of_atoms": 0.25, "formation_energy_eV_per_atom": -2.973, "structure_is_from": "the Materials Project"}], "energy_above_that_mixture_meV_per_atom": 39}, "structure": {"cell": {"a": 5.396, "b": 3.154, "c": 5.695, "beta": 108.44}, "sites": [["Na", "1a", 0, 0, 0], ["Na", "1e", 0.5, 0.5, 0], ["Mg", "1f", 0, 0.5, 0.5], ["Hf", "1g", 0.5, 0, 0.5], ["O", "2m", 0.2418, 0, 0.7017], ["O", "2n", 0.2728, 0.5, 0.2922]], "relaxed_in": "r²SCAN", "before_relaxation": {"source": "a calculated one, made by putting other elements into a structure from the Materials Project or the Crystallography Open Database and relaxing it with the learned potential PET-OMat", "space_group": "P2/m", "cell": {"a": 5.454, "b": 3.174, "c": 5.8, "beta": 108.35}, "sites": [["Na", "1a", 0, 0, 0], ["Na", "1e", 0.5, 0.5, 0], ["Mg", "1f", 0, 0.5, 0.5], ["Hf", "1g", 0.5, 0, 0.5], ["O", "2m", 0.2427, 0, 0.6986], ["O", "2n", 0.2761, 0.5, 0.2944]]}}, "notes_on_the_results": {"notes": ["Through its 6 O, Na1 shares edges with 6 Na, 4 Mg and 2 Hf, and corners with 6 Hf. Through its 6 O, Na2 shares edges with 6 Na, 2 Mg and 4 Hf, and corners with 6 Mg. Through its 6 O, Mg shares edges with 6 Na, 2 Mg and 4 Hf, and corners with 6 Na. Through its 6 O, Hf shares edges with 6 Na, 4 Mg and 2 Hf, and corners with 6 Na.", "No moments survive from a start with parallel spins.", "The band gap is direct, at Γ."]}, "run_times": {"relaxation_and_ground_state": ["The learned potential PET-MAD, first guess at the structure, which DFT may not use (8 atoms): 15 s on 4 vCPUs (AMD EPYC).", "r²SCAN single point, 3 runs (8 atoms): from 5 s (96 k-points, spin-polarised) to 8 s (384 k-points) on 4 vCPUs, summing to 18 s.", "r²SCAN relaxation (8 atoms, 96 k-points, 5 steps): 10 s on 4 vCPUs (AMD EPYC).", "r²SCAN single point with band energies, 2 runs (8 atoms, 96 k-points): 5 s (bands at 6 k-points) and 14 s (bands at 192 k-points) on 4 vCPUs (Intel Xeon 6975P-C).", "r²SCAN+SOC single point with band energies (8 atoms, 60 k-points, bands at 12 k-points): 4 s on 16 vCPUs (AMD EPYC).", "Together these used 5.2 vCPU-minutes."]}}